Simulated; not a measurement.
{"formula": "Pr2Fe2O3Se2", "space_group": "I4/mmm", "property": "magnetic ground state among collinear orders", "method": {"name": "r²SCAN", "program": "our DFT code", "known_error": "On insulators without a U in our tests, it told rightly whether a magnet has a net moment or is an antiferromagnet in 124 of 135, missed measured ordered moments by 0.4 μB on average, and gave an order to 9 of 22 that really have none. Its competing phases and elements may have used one too. Put on one zero, their energies agreed within 0.13 meV per atom in nine of ten, but about one magnetic run in fifty ended in another state."}, "notes": ["The moments are spins alone, and a site's is that within a sphere whose radius is about 0.4 of its atom's shortest bond.", "Pr is calculated as trivalent, with its 4f electrons held in the core, so their moment and levels are left out. Its PAW file is pslibrary's, regenerated with an added f projector that was set by agreement with VASP.", "Pr's filled 4f level can really lie above the anions' bands, and narrow the gap greatly.", "r²SCAN puts the magnetic metals Cr, Fe and Co too low in energy beside many of their compounds, so this crystal's energy above the hull may be too high."], "caution": "Some of these results are doubtful; see the notes after them.", "structure": {"cell": {"a": 4.044, "c": 18.796}, "sites": [["Pr", "4e", 0, 0, 0.1853], ["Fe", "4c", 0, 0.5, 0], ["O", "2a", 0, 0, 0], ["O", "4d", 0, 0.5, 0.25], ["Se", "4e", 0, 0, 0.404]], "relaxed_in": "r²SCAN", "starting_structure": "a calculated one from the Materials Project"}, "values": {"magnetic_order_without_4f_moments": "antiferromagnetic", "kind_of_order_is_decided_in_this_method": true, "net_moment_without_4f_moments_μB_per_formula_unit": 0.0, "site_moments_without_4f_moments_μB": {"Fe": [3.2, -3.2], "Se": [0.12, -0.12, 0.0]}, "list_of_orders": [{"order": "the ground state's order (spins opposed in half of the Fe–Fe pairs at 2.86 Å, half at 4.04 Å and half at 9.40 Å)", "energy_meV_per_magnetic_atom": -44}, {"order": "spins opposed in half of the Fe–Fe pairs at 2.86 Å, all at 4.04 Å and none at 9.40 Å", "energy_meV_per_magnetic_atom": -20}, {"order": "spins opposed in half of the Fe–Fe pairs at 2.86 Å, all at 4.04 Å and all at 9.40 Å", "energy_meV_per_magnetic_atom": -20}, {"order": "spins opposed in all of the Fe–Fe pairs at 2.86 Å, none at 4.04 Å and all at 9.40 Å", "energy_meV_per_magnetic_atom": -4.9}, {"order": "parallel spins", "energy_meV_per_magnetic_atom": 0}]}, "measured": ["The measured magnetic order of its Fe atoms is antiferromagnetic, in a 2k pattern, at 1.5 K, by neutron diffraction, on a powder (Oogarah et al., arXiv:1704.05750, 2017).", "The measured ordered moment of its Fe atoms is 3.36 μB, at 1.5 K, by neutron diffraction, on a powder (Oogarah et al., arXiv:1704.05750, 2017).", "A real order can be non-collinear, or repeat over a longer distance than any of the few arrangements that are calculated.", "An ordered moment that is measured by neutrons includes the orbital part, and in an antiferromagnet is lowered by zero-point fluctuations of the spins, while a calculated one is the spin within a sphere."], "ground_state": {"method": "r²SCAN", "program": "our DFT code", "energy_above_hull_meV_per_atom": 43}, "notes_on_the_results": {"notes": ["By their coarse meshes of k-points, the list's energies can be several meV off.", "Spins are opposed in half of the Fe–Fe pairs at 2.86 Å and in half at 4.04 Å. The pairs that O bridges at over 140° are Fe–O–Fe at 4.04 Å (180°), all opposed.", "This is the lowest state found from nine collinear starts. The list's distances and energies, per Fe, are from rougher runs with fewer k-points, on the structure relaxed from parallel spins. With the full k-points, and relaxed only where that promised a gain, this state lies 45 meV per Fe below parallel spins. Relaxing this order promised next to no gain, so its structure is the one to which the parallel start relaxed. The list leaves out further states, from −6.8 up. In the list, the state at 0 is a metal.", "Without a U, the gap in r²SCAN of a compound with moments on an open d shell can be several times too narrow."]}}